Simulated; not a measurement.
{"formula": "C14H12CdN8S2", "space_group": "P-1", "property": "one free layer's structure and bands, and the energy to peel it off the crystal", "method": {"name": "r²SCAN+rVV10, with HSE06 for the gap that is marked so", "program": "dft", "known_error": "In our tests its exfoliation energies lay within the wide scatter of measurements for three crystals and 35% under the one measurement for a fourth, the gaps of 11 monolayers were on average a fifth narrower than tunnelling spectra give on a substrate (which itself narrows them), and the ionisation energies of three dichalcogenides were within 0.15 eV of the usual values on a substrate, so that with the narrow gaps their affinities came out 0.4 to 0.6 eV too large, while wide-gap BN's ionisation energy was 1.5 eV too small. Those tests were all without HSE06."}, "notes": ["Energies are for each Å² that the layer has in the crystal.", "Here k is in the reciprocal vectors of the layer's cell.", "The layer's values leave out spin–orbit coupling.", "The shortest contact between the crystal's layers is H–H.", "The layer was relaxed with about 14 Å of vacuum between its images, keeping its symmetry, and wasn't tested for distortions or unstable vibrations. Its cell is converged to about 0.3% by its stress, with any steps made between relaxations in fixed cells.", "The space group and the ground state are the bulk crystal's, as are the sizes of the errors in the later notes, though their warnings about the method hold for the layer too.", "The remaining notes are on the crystal's structure and ground state.", "The gap in r²SCAN+rVV10 is typically 20 to 30% too narrow, by our tests."], "caution": "Some of these results are doubtful; see the notes after them.", "values": {"exfoliation_energy_meV_per_Å2": 13.4, "exfoliation_energy_meV_per_atom": 22, "layer_band_gap_eV": 2.1, "layer_gap_is_direct": true, "layer_valence_top_at": "k = (0.5, −0.5)", "layer_conduction_bottom_at": "k = (0.5, −0.5)", "layer_band_gap_hse06_eV": 2.95, "layer_ionisation_energy_eV": 5.92, "layer_electron_affinity_eV": 3.82, "layer_magnetic_order": "none", "layer_thickness_between_outermost_nuclei_Å": 7.04, "layer_strain_when_freed_percent": {"least": -4.8, "greatest": 0.8}, "layer_spacing_in_the_crystal_Å": 6.91, "shortest_contact_between_layers_Å": 2.55}, "structure": {"free_layer": {"layer_group_in_its_standard_setting": "p-1", "cell": {"a": 5.909, "b": 10.071, "gamma": 101.36}, "columns": ["element", "x", "y", "height_Å"], "atoms": [["Cd", 0.0, 0.0, 0.0], ["C", 0.1826, 0.3797, -2.72], ["C", 0.6851, 0.6118, -2.108], ["C", 0.1922, 0.2635, -1.993], ["C", 0.4776, 0.9321, -1.565], ["C", 0.876, 0.4144, -1.493], ["C", 0.7026, 0.4975, -1.198], ["C", 0.8819, 0.2958, -0.77], ["C", 0.1181, 0.7042, 0.77], ["C", 0.2974, 0.5026, 1.198], ["C", 0.124, 0.5856, 1.493], ["C", 0.5224, 0.0679, 1.565], ["C", 0.8078, 0.7365, 1.993], ["C", 0.3149, 0.3882, 2.108], ["C", 0.8174, 0.6203, 2.72], ["N", 0.0256, 0.4547, -2.485], ["N", 0.665, 0.942, -1.143], ["N", 0.0388, 0.2212, -1.026], ["N", 0.5804, 0.4612, -0.134], ["N", 0.4196, 0.5387, 0.134], ["N", 0.9612, 0.7789, 1.026], ["N", 0.335, 0.058, 1.143], ["N", 0.9744, 0.5453, 2.485], ["H", 0.3049, 0.4125, -3.52], ["H", 0.7121, 0.5844, -3.142], ["H", 0.3194, 0.2019, -2.195], ["H", 0.5215, 0.6438, -1.979], ["H", 0.8244, 0.6979, -1.884], ["H", 0.2424, 0.738, -0.014], ["H", 0.7576, 0.262, 0.014], ["H", 0.1756, 0.3021, 1.884], ["H", 0.4785, 0.3562, 1.979], ["H", 0.6806, 0.7981, 2.195], ["H", 0.2879, 0.4156, 3.142], ["H", 0.6951, 0.5875, 3.52], ["S", 0.2166, 0.9148, -2.168], ["S", 0.7834, 0.0852, 2.168]], "relaxed_in": "r²SCAN+rVV10"}, "bulk_crystal": {"cell": {"a": 5.959, "b": 7.328, "c": 10.306, "alpha": 70.77, "beta": 81.74, "gamma": 84.43}, "sites": [["Cd", "1a", 0, 0, 0], ["C", "2i", 0.1018, 0.2002, 0.3646], ["C", "2i", 0.1175, 0.1133, 0.2612], ["C", "2i", 0.2196, 0.7328, 0.8048], ["C", "2i", 0.2319, 0.6452, 0.703], ["C", "2i", 0.2733, 0.2885, 0.5461], ["C", "2i", 0.2771, 0.162, 0.4589], ["C", "2i", 0.5009, 0.2249, 0.8837], ["N", "2i", 0.0433, 0.8532, 0.8223], ["N", "2i", 0.0735, 0.6778, 0.6187], ["N", "2i", 0.319, 0.1648, 0.9096], ["N", "2i", 0.4196, 0.0179, 0.4554], ["H", "2i", 0.1236, 0.2634, 0.6236], ["H", "2i", 0.2607, 0.016, 0.2471], ["H", "2i", 0.252, 0.4403, 0.4834], ["H", "2i", 0.35, 0.7057, 0.8732], ["H", "2i", 0.375, 0.5472, 0.6893], ["H", "2i", 0.4258, 0.2608, 0.5976], ["S", "2i", 0.2485, 0.6853, 0.1584]], "relaxed_in": "r²SCAN+rVV10", "starting_structure": "a measured one from the Crystallography Open Database"}}, "ground_state": {"method": "r²SCAN+rVV10", "program": "dft", "energy_above_hull_meV_per_atom": 273, "magnetic_order": "none"}, "notes_on_the_results": {"notes": ["Where the edges lie is less sure than the gap, since other valleys may come close.", "In HSE06, by the DFT code, at the same positions and without spin–orbit coupling, the layer's gap is 2.95 eV, indirect by 0.14 eV. The crystal's gap in HSE06 is 3.02 eV."]}, "run_times": {"this_property": ["r²SCAN+rVV10 single point, 15 runs (37 atoms): from 9 s to 18 s (both of those: 48 k-points) on 16 vCPUs (AMD EPYC), summing to 3.1 min.", "r²SCAN+rVV10 relaxation in a fixed cell, 10 runs (37 atoms): from 21 s (48 k-points, 10 steps) to 36 s (12 k-points, cell with vacuum, 10 steps) on 16 vCPUs (AMD EPYC), summing to 4.7 min.", "r²SCAN+rVV10 single point with band energies, 2 runs (37 atoms, 12 k-points, cell with vacuum): 21 s (bands at 28 k-points) and 31 s (bands at 49 k-points) on 16 vCPUs (AMD EPYC).", "HSE06 single point with band energies (37 atoms, 6 k-points, bands at 3 k-points, cell with vacuum): 29 s on 32 vCPUs (AMD EPYC).", "HSE06 single point with band energies (37 atoms, 24 k-points, bands at 1 k-point): 40 s on 16 vCPUs (AMD EPYC).", "Together these used 2.8 vCPU-hours."]}}